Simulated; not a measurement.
{"formula": "PdAl", "space_group": "Pm-3m", "property": "core-level binding energy in X-ray photoemission", "of": {"line": "Pd 3d5/2"}, "method": {"name": "HSE06 without the valence electrons' spin–orbit coupling, with a core electron lifted to the Fermi level on one atom in a supercell of 32 atoms, and the valence electrons relaxed (ΔSCF)", "program": "dft", "known_error": "In our tests without moments, this calculation in HSE06 put 15 measured lines of elements past Ti too low by 0.4 to 2.8 eV, so only differences between one element's crystals should be set against measurements."}, "notes": ["The energies are the calculation's own, with no measured line to set their scale. In the supercell, the DFT code's search for a lower state of the electrons was off. Satellites, vibrations and surfaces are left out.", "The remaining notes are on the crystal's structure and ground state.", "A real form can lie above another if it is made at high pressure or temperature. DFT can also misrank two forms, as r²SCAN puts rutile above anatase, and hcp Co above bcc."], "values": {"binding_energy_from_the_fermi_level_eV": 334.93, "counted_from": "the Fermi level"}, "structure": {"cell": {"a": 3.052}, "sites": [["Pd", "1a", 0, 0, 0], ["Al", "1b", 0.5, 0.5, 0.5]], "relaxed_in": "r²SCAN", "starting_structure": "a calculated one from the Materials Project"}, "ground_state": {"method": "r²SCAN", "program": "dft", "energy_above_hull_meV_per_atom": 35, "magnetic_order": "none"}, "notes_on_the_results": {"notes": ["The same calculation in plain r²SCAN gives 337.27 eV. Part of that difference is the core's own, and alike in all of the element's crystals.", "The energies include +0.05 eV, by which a finer search of the k-points moves their zero in the ground state's own functional.", "The remaining notes are on the crystal's structure and ground state.", "The crystal lies 35 meV per atom above another structure of this formula, one from the Materials Project in space group P2_13."]}, "run_times": {"this_property": ["HSE06 single point (2 atoms, 1,024 k-points): 10 s on 16 vCPUs (AMD EPYC).", "HSE06 ΔSCF core-level binding energy from a ground state and a spin-polarised core-hole run (32 atoms, 4×4×4 k-mesh): 4.6 min on 16 vCPUs (AMD EPYC).", "r²SCAN single point (2 atoms, 1,024 k-points): 1 s on 4 vCPUs (AMD EPYC).", "r²SCAN ΔSCF core-level binding energy from a ground state and a spin-polarised core-hole run (32 atoms, 4×4×4 k-mesh): 13 s on 16 vCPUs (AMD EPYC).", "Together these used 80 vCPU-minutes."]}}